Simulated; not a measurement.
{"formula": "W4Mo3", "space_group": "C2/m", "property": "electric field gradients and quadrupole couplings", "method": {"name": "r²SCAN", "program": "dft", "known_error": "In our tests on 74 crystals, 83 quadrupole couplings of various elements lay typically 10% from the measured ones, and within 25% four times in five, though small ones can be far off."}, "notes": ["The gradients are for atoms at rest. Vzz is the tensor's principal value of largest size. A coupling is the size of eQVzz/h, for the isotope's tabulated quadrupole moment Q (Stone, IAEA, INDC(NDS)-0833, 2021). A site's number counts its element's sites in the structure's order.", "Spin–orbit coupling is left out, which can move the gradients at and beside W. In our tests it moved some heavy elements' by next to nothing, and Bi's in Bi₂Se₃ by over half.", "We haven't compared a gradient at W1 with measurement, so the known error doesn't cover it."], "caution": "Some of these results are doubtful; see the notes after them.", "values": {"sites": {"W1": {"Vzz_1e21_V_per_m2": -2.43, "asymmetry": 0.74}, "W2": {"Vzz_1e21_V_per_m2": null}, "Mo1": {"Vzz_1e21_V_per_m2": 1.34, "asymmetry": 0.02, "Vzz_axis": "towards a neighbouring Mo", "isotope": "95Mo", "quadrupole_coupling_size_MHz": 0.713, "highest_NQR_line_MHz": 0.214}, "Mo2": {"Vzz_1e21_V_per_m2": -0.75, "asymmetry": 0.76, "Vzz_axis": "towards a neighbouring W", "isotope": "95Mo", "quadrupole_coupling_size_MHz": 0.398, "highest_NQR_line_MHz": 0.109}}}, "structure": {"cell": {"a": 9.483, "b": 4.469, "c": 5.244, "beta": 95.81}, "sites": [["W", "4i", 0.1431, 0, 0.5717], ["W", "4i", 0.4293, 0, 0.7147], ["Mo", "2a", 0, 0, 0], ["Mo", "4i", 0.2853, 0, 0.1432]], "relaxed_in": "r²SCAN", "starting_structure": "a calculated one from the Alexandria database"}, "ground_state": {"method": "r²SCAN", "program": "dft", "energy_above_hull_meV_per_atom": 5, "magnetic_order": "none"}, "notes_on_the_results": {"notes": ["In 10²¹ V/m², Vzz comes out as −0.24 (asymmetry 0.82) at W2. That isn't given as a value, since it changes much with the k-points.", "At Mo2, a coarser mesh of k-points changes the gradient by 6%.", "By Löwdin's projections, Mo1's d orbitals hold 5.29 electrons, and dxy + dx²−y² − (dxz + dyz)/2 − dz² is +0.03, with z along the axis of Vzz; Mo2's d orbitals hold 5.27 electrons, and dxy + dx²−y² − (dxz + dyz)/2 − dz² is −0.01, with z along the axis of Vzz. These counts move charge from anions to cations, so they compare only between sites with like neighbours, and to about 0.03 electron. A positive imbalance makes Vzz more positive, but uneven p orbitals, which aren't counted, often outweigh it.", "At W1, a coarser mesh of k-points may change the gradient by up to a quarter, or by 0.04 × 10²¹ V/m² where it is small.", "Where the asymmetry is near 1, Vzz's sign and axis say little."]}, "run_times": {"this_property": ["r²SCAN single point with electric field gradients, 2 runs (7 atoms): 13 s (1,764 k-points) and 28 s (3,888 k-points) on 16 vCPUs (AMD EPYC).", "r²SCAN single point (7 atoms, 864 k-points): 10 s on 16 vCPUs (AMD EPYC).", "Together these used 14 vCPU-minutes."]}}